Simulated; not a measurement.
{"material": "P4/mmm MnPd(001) on Fm-3m Cu(100)", "family": "joints between two conductors", "design": {"substrate": "Cu", "film": "MnPd", "fit": 1}, "method": "One abrupt interface between two stoichiometric slabs in vacuum, at 0 K, with the film strained to the substrate. Indices are on the axes of each space group's standard setting. Each crystal was relaxed beforehand in r²SCAN+rVV10 in VASP. The learned potential PET-MAD ranked its faces and endings, and with D3 chose the arrangement, and but for magnetic metals and some other magnets set the film's thinning and inner displacements and each slab's far face, which DFT holds as they are. r²SCAN+rVV10 in our DFT code (PAW, 480 eV, dipole correction) relaxed up to 6 Å on each side of the interface, and the same atoms of each slab alone, for up to three pairs of endings. The values are those of the pair with the highest work of separation less the cost of its two cuts, which is the potential's less what the bare slabs gain in DFT.", "check_against_measurements": {"summary": "The works were compared with published values for 30 pairs. The 6 pairs of solid elements, whose values rest on estimated surface energies, were 0.27 J/m² off (root mean square), but the 24 of a metal on a carbide, nitride or boride, mostly measured as liquid drops and then raised by 28% (the median by which the solid metals' calculated surface energies exceed their liquids' measured surface tensions), were 1.3 J/m² too high on average, and their differences hardly beat predicting none (1.15 against 1.26 J/m²). The work functions of 41 faces, nearly all of elements, were 0.31 eV off, and 0.11 eV too low on average. Works between other compounds, and the distance, are unchecked. About a fifth of the library was added after this comparison: most of its magnets, ordered alloys and semimetals, every crystal of over 24 atoms, and those with Pr, Nd or a noble gas.", "properties": {"work of separation": {"bar": "missed, with an error in a change of 1.18 J/m², against a bar of 0.45 and 1.44 for predicting no change", "least_change_taken_as_resolved": "1.45 J/m²"}, "contact potential": {"bar": "missed, with an error in a change of 0.41 eV, against a bar of 0.30 and 0.82 for predicting no change", "least_change_taken_as_resolved": "0.45 eV"}}}, "warnings": ["r²SCAN often makes a magnetic metal's moments too large, as it may MnPd's.", "Nothing tests how far the two crystals would react in time, or whether this interface could be grown. Other faces, endings or oxygen contents can give very different values."], "substrate": {"formula": "Cu", "space_group": "Fm-3m", "lattice_lengths_A": [3.569, 3.569, 3.569], "face": "(100)", "cells_in_the_ending": 1, "outer_planes_before_relaxing": "Cu, Cu at 1.8 Å", "bare_work_function_eV": 4.6}, "film": {"formula": "MnPd", "space_group": "P4/mmm", "lattice_lengths_A": [2.842, 2.842, 3.6], "face": "(001)", "cells_in_the_ending": 1, "outer_planes_before_relaxing": "Pd₂, Mn₂ at 1.8 Å", "on_the_relaxed_bare_face": "each element's outermost atom lies at a depth of 0.0 Å for Pd and 1.7 Å for Mn", "note": "The lattice lengths are the unstrained crystal's, and the bare levels the strained film's.", "bare_work_function_eV": 4.63}, "fit": "2 cells of MnPd(001) on 5 of Cu(100), with [100] along [01-3], in 31.9 Å² and 67 atoms; the film is strained by −0.7% and −0.7% in the plane and +0.8% along its normal", "values": {"work_of_separation_J_per_m2": 3.07, "shortest_distance_across_A": 2.4, "contact_potential_eV": 0.03}, "standard_errors": {}, "definitions": {"work_of_separation_J_per_m2": "The energy to part the interface into two relaxed slabs, with the film still strained.", "shortest_distance_across_A": "The shortest distance between an atom of the substrate and one of the film.", "contact_potential_eV": "The film's work function less the substrate's, on the bare faces that join."}, "search": ["the learned potential PET-MAD, with D3's dispersion, relaxed 32 placings of 2 pairs of endings, and has a work of separation of 3.23 J/m² for this one", "MnPd ends, before relaxing and in one cell of its face, in Pd₂, Mn₂ at 1.8 Å", "the potential has no spin, and was given V in place of Mn", "in the search, magnetic MnPd kept its bulk's structure throughout"], "other_endings": ["in the same DFT with MnPd ending in Mn₂, Pd₂ at 1.8 Å, which ranks 0.22 J/m² behind: contact potential −0.21 eV and work of separation 2.96 J/m², with a bare work function of 4.39 eV for MnPd and Mn–Cu nearest across (its joined cell's furthest atom, of Cu, moved 0.26 Å)"], "bonding": "shortest distance across 2.40 Å (Pd–Cu, the film's atom first); contacts within 1.17 times their covalent radii and 0.7 Å of both atoms' shortest: Pd–Cu 28.3 per nm² at 2.40–2.70 Å", "magnetism": ["bulk MnPd is antiferromagnetic, with 4.1 µB on Mn, which came lowest from 6 collinear starts in VASP's r²SCAN before it was relaxed, by 89 meV for each magnetic atom; longer and non-collinear orders weren't tried, and the real crystal's may differ", "in our DFT code's spheres, which differ from VASP's, its magnetic atoms nearest the interface have 4.0 µB on Mn, against 4.0 µB on Mn at the bare face; inside the slab they have 4.1 µB on Mn", "MnPd's cells are counted as magnetic ones, and its slab's moments needn't cancel", "with spins started as in the bulk, the joined cell has 0.0 µB, and its parts 0.0"], "moments_of_the_structures_atoms_bohr_magnetons": [0.0, -0.0, -0.0, -0.0, 0.0, 0.01, 0.02, 0.0, -0.0, -0.0, -0.0, 0.0, 0.0, 0.02, -0.0, -0.0, 0.0, -0.0, -0.0, 0.01, -0.02, -0.0, 0.0, 0.0, 0.0, -0.0, -0.01, -0.0, -0.0, 0.0, 0.0, 0.0, -0.0, -0.01, -0.02, 4.29, -4.29, -0.0, -0.0, 4.09, -4.09, -0.0, -0.0, 4.08, -4.08, 0.0, -0.0, 4.02, -4.02, -0.0, -0.0, 4.29, -4.29, 0.0, 0.0, 4.09, -4.09, 0.0, 0.0, 4.08, -4.08, 0.0, 0.0, 4.02, -4.02, 0.0, 0.0], "structure": {"cell_A": [[2.524, 5.048, 0.0], [-5.048, 2.524, 0.0], [0.0, 0.0, 38.4]], "symbols": "Cu Cu Cu Cu Cu Cu Cu Cu Cu Cu Cu Cu Cu Cu Cu Cu Cu Cu Cu Cu Cu Cu Cu Cu Cu Cu Cu Cu Cu Cu Cu Cu Cu Cu Cu Mn Mn Pd Pd Mn Mn Pd Pd Mn Mn Pd Pd Mn Mn Pd Pd Mn Mn Pd Pd Mn Mn Pd Pd Mn Mn Pd Pd Mn Mn Pd Pd", "substrate_atoms": 35, "positions_from_the_learned_potential_A": [[-2.52, 2.52, 6.51], [-1.26, 3.78, 8.23], [-2.52, 2.52, 10.0], [-1.26, 3.79, 11.76], [-2.52, 2.52, 13.5], [-1.3, 3.81, 15.26], [-2.46, 2.45, 17.09], [-2.52, 5.05, 6.51], [-1.26, 6.31, 8.23], [-2.52, 5.05, 10.0], [-1.26, 6.31, 11.76], [-2.53, 5.06, 13.5], [-1.26, 6.31, 15.29], [-2.58, 5.13, 17.07], [-2.52, 7.57, 6.51], [-3.79, 3.78, 8.23], [-5.05, 2.52, 10.0], [-3.79, 3.79, 11.76], [-5.04, 2.53, 13.5], [-3.75, 3.76, 15.26], [-4.98, 2.59, 17.08], [0.0, 2.52, 6.51], [1.26, 3.78, 8.23], [0.0, 2.52, 10.0], [1.26, 3.79, 11.76], [0.0, 2.52, 13.54], [1.29, 3.83, 15.26], [0.0, 2.52, 16.81], [0.0, 5.05, 6.51], [-1.26, 1.26, 8.23], [0.0, 5.05, 10.0], [-1.26, 1.26, 11.76], [-0.01, 5.04, 13.5], [-1.29, 1.22, 15.26], [-0.08, 4.99, 17.07], [-0.66, 4.46, 31.89], [-3.19, 5.72, 31.89], [-0.03, 2.56, 30.08], [1.23, 5.09, 30.08], [-0.66, 4.46, 28.26], [-3.19, 5.72, 28.26], [-0.03, 2.56, 26.45], [1.23, 5.09, 26.45], [-0.66, 4.46, 24.64], [-3.19, 5.72, 24.64], [-0.03, 2.56, 22.82], [1.23, 5.09, 22.82], [-0.66, 4.46, 21.01], [-3.19, 5.72, 21.01], [-0.03, 2.56, 19.2], [1.23, 5.09, 19.2], [-4.45, 3.19, 31.89], [-1.93, 1.93, 31.89], [-1.29, 6.35, 30.08], [-2.56, 3.82, 30.08], [-4.45, 3.19, 28.26], [-1.93, 1.93, 28.26], [-1.29, 6.35, 26.45], [-2.56, 3.82, 26.45], [-4.45, 3.19, 24.64], [-1.93, 1.93, 24.64], [-1.29, 6.35, 22.82], [-2.56, 3.82, 22.82], [-4.45, 3.19, 21.01], [-1.93, 1.93, 21.01], [-1.29, 6.35, 19.2], [-2.56, 3.82, 19.2]], "relaxed_positions_A": [[-2.52, 2.52, 6.51], [-1.26, 3.78, 8.23], [-2.52, 2.52, 10.0], [-1.26, 3.79, 11.76], [-2.52, 2.52, 13.53], [-1.29, 3.81, 15.3], [-2.46, 2.47, 17.13], [-2.52, 5.05, 6.51], [-1.26, 6.31, 8.23], [-2.52, 5.05, 10.0], [-1.26, 6.31, 11.76], [-2.52, 5.05, 13.53], [-1.26, 6.31, 15.33], [-2.58, 5.11, 17.1], [-2.52, 7.57, 6.51], [-3.79, 3.78, 8.23], [-5.05, 2.52, 10.0], [-3.79, 3.79, 11.76], [-5.04, 2.53, 13.53], [-3.76, 3.76, 15.3], [-5.0, 2.59, 17.11], [0.0, 2.52, 6.51], [1.26, 3.78, 8.23], [0.0, 2.52, 10.0], [1.26, 3.79, 11.76], [0.0, 2.52, 13.55], [1.28, 3.82, 15.3], [0.01, 2.52, 16.9], [0.0, 5.05, 6.51], [-1.26, 1.26, 8.23], [0.0, 5.05, 10.0], [-1.26, 1.26, 11.76], [-0.01, 5.05, 13.53], [-1.28, 1.24, 15.3], [-0.06, 4.99, 17.11], [-0.66, 4.46, 31.86], [-3.19, 5.72, 31.86], [-0.03, 2.57, 30.05], [1.23, 5.09, 30.05], [-0.66, 4.46, 28.24], [-3.19, 5.72, 28.24], [-0.03, 2.57, 26.42], [1.23, 5.09, 26.42], [-0.66, 4.46, 24.61], [-3.19, 5.72, 24.61], [-0.03, 2.57, 22.8], [1.23, 5.09, 22.81], [-0.68, 4.48, 20.98], [-3.17, 5.74, 20.98], [-0.04, 2.57, 19.3], [1.24, 5.09, 19.27], [-4.45, 3.2, 31.86], [-1.92, 1.93, 31.86], [-1.29, 6.35, 30.05], [-2.56, 3.83, 30.05], [-4.45, 3.2, 28.24], [-1.92, 1.93, 28.24], [-1.29, 6.35, 26.42], [-2.56, 3.83, 26.42], [-4.45, 3.2, 24.61], [-1.92, 1.93, 24.61], [-1.29, 6.35, 22.83], [-2.56, 3.83, 22.81], [-4.43, 3.18, 20.98], [-1.94, 1.92, 20.98], [-1.29, 6.34, 19.1], [-2.56, 3.82, 19.27]], "largest_force_eV_per_A": 0.049}, "run_times": ["structure search with the learned potential PET-MAD and D3 (67 atoms): 130 s on 16 vCPUs (AMD EPYC).", "r²SCAN+rVV10 relaxation of a slab in our DFT code, 5 runs (32 to 67 atoms): 38 to 2,583 s each on 16 vCPUs (AMD EPYC, Intel Xeon).", "r²SCAN+rVV10 single point of a slab in our DFT code, 5 runs (32 to 67 atoms): 44 to 463 s each on 16 vCPUs (AMD EPYC, Intel Xeon)."]}